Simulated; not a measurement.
{"formula": "Cs2CeTa2O7", "space_group": "C2/m", "property": "magnetic ground state among collinear orders", "method": {"name": "r²SCAN+U (U = 1 eV on Ce)", "program": "dft", "known_error": "On oxides and halides of Ce and uranium we have tested it on only two measured magnets, which are too few to give its error."}, "notes": ["The moments are spins alone, and a site's is that within a sphere whose radius is about 0.4 of its atom's shortest bond.", "The values with spin–orbit coupling rest on a further run, with no atom moved and the spins started along c. All the others leave it out. A small change in Ce's spin doesn't show that the coupling matters little.", "The polarisation is averaged over about 0.1 eV."], "caution": "Some of these results are doubtful; see the notes after them.", "values": {"magnetic_order": "ferromagnetic", "kind_of_order_is_decided_in_this_method": false, "net_moment_μB_per_formula_unit": 1.17, "magnetisation_T": 0.07, "site_moments_μB": {"Ce": 1.11}, "spin_polarisation_at_fermi_level_percent": 75, "with_spin_orbit": {"sizes_of_spin_moments_μB": {"Ce": 1.1}, "net_spin_moment_μB_per_formula_unit": 1.21}, "without_it_on_the_same_k_points": {"sizes_of_spin_moments_μB": {"Ce": 1.13}, "net_spin_moment_μB_per_formula_unit": 1.25}, "list_of_orders_from_another_structure_or_filling": [{"order": "spins opposed in half of the Ce–Ce pairs at 4.04 Å, half at 5.71 Å and 1/4 at 12.33 Å", "energy_meV_per_magnetic_atom": -72}, {"order": "parallel spins", "energy_meV_per_magnetic_atom": 0}, {"order": "spins opposed in none of the Ce–Ce pairs at 4.04 Å, none at 5.71 Å and all at 12.33 Å", "energy_meV_per_magnetic_atom": 0.1}, {"order": "spins opposed in half of the Ce–Ce pairs at 4.04 Å, all at 5.71 Å and half at 12.33 Å", "energy_meV_per_magnetic_atom": 11.5}]}, "structure": {"cell": {"a": 5.704, "b": 24.012, "c": 5.703, "beta": 90.32}, "sites": [["Cs", "8j", 0.2352, 0.1911, 0.2558], ["Ce", "4i", 0.2404, 0, 0.2564], ["Ta", "8j", 0.2487, 0.4138, 0.2495], ["O", "4g", 0, 0.0769, 0], ["O", "4g", 0, 0.4333, 0], ["O", "4h", 0, 0.0847, 0.5], ["O", "4h", 0, 0.4278, 0.5], ["O", "4i", 0.2078, 0, 0.7226], ["O", "8j", 0.2262, 0.3369, 0.2376]], "relaxed_in": "r²SCAN+U (U = 1 eV on Ce)", "starting_structure": "a calculated one from the Alexandria database"}, "ground_state": {"method": "r²SCAN+U", "program": "dft", "energy_above_hull_meV_per_atom": 39}, "notes_on_the_results": {"notes": ["By their coarse meshes of k-points, the list's energies can be several meV off.", "The runs in the list of orders had another structure, spin state or filling of the orbitals than the ground state, so their energies don't measure the coupling of its spins.", "The crystal's relaxation began in space group I4/mmm with 12 atoms in the primitive cell, and didn't keep that symmetry.", "The magnetic order is undecided, since the lowest states are too close to rank with confidence. One of them has opposed spins and no net moment, and the values are for another. The pairs that O bridges at over 140° are Ce–O–Ce at 5.70 Å (172 to 175°).", "This is the lowest state found from 11 collinear starts. The list's distances and energies, per Ce, are from rougher runs with fewer k-points, on the structure to which parallel spins first relaxed. With the two compared states relaxed and with the full k-points, the best other state lies 2.4 meV per Ce higher. The list leaves out further states, from +13.9 up.", "Parallel spins gain 27 meV per Ce by a distortion that changes the crystal's symmetry, to which an opposed order led, and the comparison allows for that. Much of that gain may come from another filling of the f orbitals, and not from the atoms' moves.", "The list's differences are far larger than the final runs', so its states probably have other fillings of the orbitals, and those differences aren't couplings of the spins.", "The electrons with a U may settle in several states, and this is the lowest that a search found in this cell. The moment on Ce is the spin alone, without the orbital moment, which opposes the spin and is usually larger. A run that starts from free atoms' orbitals, with high parallel spins, ends instead in another metallic state. That lies 2 meV per atom above the lowest state that a search of the orbitals finds, with both on a starting guess that a learned potential had relaxed and DFT hadn't.", "The crystal comes out as a metal with its U, which suits insulators: a U favours moments, and an order of charges or orbitals that would open a gap can be missed."]}}